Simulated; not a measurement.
{"material": "amorphous SiO₂/largely crystalline HfO₂ with an oxide layer of 75% Li and 25% Pr", "family": "dipole layers between amorphous silica and largely crystalline hafnia", "design": {"dopant": "Pr", "codopant": "Li", "share": 75}, "added_cations_1e14_per_cm2": {"Li": 5.44, "Pr": 1.81}, "method": "Learned potentials made this structure. NEP89 quenched the two films, and PET-MAD relaxed them, and then, with every mass set to 25 u, melted the middle of the stack at 5000 K, held it at 3200 K for 4.5 ps, cooled it to 1400 K in 9 ps and then to 100 K, and relaxed it. r²SCAN in our DFT code at 500 eV (PAW, Γ point, dipole correction) then relaxed it for up to 12 steps, towards 0.12 eV/Å. Atoms tagged 0 stayed where the potentials put them, and those tagged 2 moved as one body. The undoped stacks' and crystalline oxides' values were calculated beforehand in our DFT code, with the same PAW files. A threshold shift is the vacuum step of a blank, which is the same stack with a layer of HfO₂, less this stack's. The learned potential is poor for open 4f shells, so it melted La in place of Pr, and only the DFT relaxation tells the two apart. There Pr is trivalent, with its 4f electrons held in the core, so their levels are left out of the gap.", "check_against_measurements": "This method missed its check: for six elements, differences between mean shifts were 0.32 V off, where 0.25 was allowed and predicting no change gives 0.44. That supports a large change's direction, and not its size. The other quantities are unchecked. No measured shift was compared for Li. No measured shift was compared for Pr.", "limits": "There is no silicon channel, gate metal or fixed charge, and the layer was put at the interface by hand. The potentials have no explicit long-range electrostatics. PET-MAD's energies favour large dipoles more than r²SCAN's do, so it probably exaggerates differences between layers. The slab's free faces can set its gap. The melt's height is fixed by an assumed volume for each oxide, which the added thickness mostly repeats.", "note": "This is one small glass. Its step scatters from glass to glass by 0.6 to 1.2 V, depending on the layer, so only the mean of many is a prediction. A state's shares are as our DFT code divides it among the atoms, and another division would give other shares.", "caution": "Some of these results are doubtful; see the notes after them.", "zero_of_the_shifts": "The blank only adds HfO₂ to HfO₂, which should shift nothing, yet its vacuum step lies 0.26 ± 0.05 V from that of the stack with no layer, for an unknown cause. So the zero of these shifts is unsure by about that much, and those from the blank were mostly more negative than the measured ones.", "threshold_shift_of_all_cells_V": {"mean": -0.906, "standard_error": 0.068, "cells": 128, "mean_from_the_stack_with_no_layer": -0.641}, "r2SCAN": {"vacuum_step_hafnia_less_silica_eV": 0.83, "slab_gap_eV": 3.383, "highest_filled_state_shares": {"O": 0.95, "Si": 0.0, "Hf": 0.04, "Li": 0.0, "Pr": 0.0}, "lowest_empty_state_shares": {"O": 0.68, "Si": 0.23, "Hf": 0.01, "Li": 0.08, "Pr": 0.01}, "threshold_shift_V": -2.49, "largest_force_left_eV_per_angstrom": 0.076, "dopants": {"Li": {"effective_coordination_number": 3.38, "oxygen_bond_angstrom": 1.964, "share_of_its_oxygens_on_Si": 0.62, "share_of_its_oxygens_on_Hf": 0.67}, "Pr": {"effective_coordination_number": 4.79, "oxygen_bond_angstrom": 2.376, "share_of_its_oxygens_on_Si": 0.5, "share_of_its_oxygens_on_Hf": 0.5}}, "Si_O_Si_bridges": 41, "oxygens_on_one_Si": 14, "O_O_bonds": 0}, "structure_from_the_learned_potentials": {"cell_angstrom": [10.5, 10.5, 28.0], "elements": "O O O O O O Si O O O O Si O Si O O O O O O Si Si O O O Si O O Si Si O O Si O O O Si Si O O O Si O Si O Si O O O O O Si Si Si O O Si Si O Si O Si O Si O O O Si O O O Si O Hf Hf O O Hf O Hf Hf O O Hf O O Hf O O O O O Hf Hf Hf O O O O O O Hf O Hf O O O Hf O Hf O Hf Hf Hf O O Hf O O O O O O Hf O O O O O O O O Hf O O O Hf Hf O O Hf Hf O O O Li Li Li Pr Li O O Pr O O Li Li O", "tags": "01110010100100101010101110010100001011001011010001100111001001001101110112221122112222222111111122212222122211122111112121111222112112212122211111111111111111", "positions_angstrom": [[5.513, 0.102, 5.613], [9.452, 0.547, 9.762], [9.136, 4.518, 11.811], [6.478, 7.317, 10.338], [1.048, 9.253, 6.376], [4.401, 6.578, 8.501], [4.337, 3.595, 9.746], [0.268, 1.223, 5.572], [3.755, 0.053, 12.134], [9.171, 1.807, 7.558], [7.974, 6.078, 5.444], [3.58, 1.571, 11.764], [6.774, 4.021, 6.422], [9.333, 6.546, 8.185], [8.259, 1.79, 11.663], [2.059, 8.61, 8.69], [8.091, 9.402, 11.148], [5.366, 3.629, 8.504], [9.436, 6.468, 9.828], [2.837, 3.448, 9.063], [5.201, 7.648, 9.433], [8.251, 4.642, 6.222], [4.273, 4.918, 10.687], [8.201, 6.959, 12.147], [6.246, 2.527, 15.513], [6.03, 10.327, 8.627], [4.247, 4.987, 6.459], [6.591, 0.499, 9.981], [10.263, 1.562, 8.71], [2.492, 7.977, 10.098], [8.074, 7.434, 7.631], [4.642, 2.486, 6.205], [9.298, 1.867, 5.938], [9.106, 3.44, 5.5], [0.56, 2.798, 13.179], [2.879, 0.58, 6.112], [6.564, 1.512, 16.757], [0.771, 8.167, 12.595], [4.71, 0.629, 8.086], [7.489, 8.835, 5.517], [3.233, 2.46, 13.085], [4.408, 0.924, 6.496], [2.164, 6.419, 10.089], [1.874, 2.205, 13.972], [7.22, 0.104, 7.573], [2.857, 5.516, 11.3], [5.75, 8.758, 8.39], [9.016, 5.047, 7.612], [2.831, 7.26, 6.556], [2.099, 1.646, 10.894], [1.616, 8.714, 11.263], [1.318, 0.357, 6.492], [1.547, 7.996, 7.283], [1.71, 3.081, 10.206], [3.044, 6.44, 12.56], [1.776, 4.266, 11.292], [7.268, 7.373, 6.197], [4.265, 6.544, 6.879], [6.764, 10.454, 16.424], [5.257, 3.793, 6.891], [1.049, 0.831, 8.029], [7.163, 8.086, 11.629], [5.643, 7.14, 6.237], [7.098, 10.354, 5.962], [4.612, 2.348, 10.763], [4.055, 8.276, 10.408], [0.276, 7.023, 7.565], [8.04, 0.504, 10.731], [6.15, 8.404, 12.77], [0.2, 2.887, 9.551], [8.124, 0.929, 5.3], [9.341, 6.058, 11.445], [9.421, 9.98, 18.961], [0.42, 1.849, 22.269], [0.421, 7.104, 22.268], [5.673, 3.002, 22.691], [9.14, 1.158, 14.4], [5.682, 4.38, 15.974], [9.174, 8.254, 22.692], [9.171, 9.689, 21.164], [0.565, 0.662, 18.513], [10.296, 9.456, 12.63], [2.166, 8.252, 22.694], [7.42, 7.105, 22.273], [7.42, 0.6, 20.683], [3.92, 0.6, 20.681], [2.171, 4.438, 21.171], [5.671, 8.253, 22.7], [9.171, 5.811, 22.641], [5.15, 8.047, 15.3], [3.811, 4.582, 16.932], [2.453, 1.799, 18.209], [5.663, 8.832, 17.027], [10.331, 10.146, 14.689], [9.082, 3.688, 17.142], [5.388, 7.048, 18.119], [7.424, 3.326, 20.876], [3.921, 5.851, 20.686], [0.424, 5.843, 20.688], [5.397, 1.761, 17.886], [0.422, 3.317, 20.879], [3.92, 7.102, 22.272], [5.668, 0.562, 22.638], [2.17, 9.687, 21.163], [3.819, 9.728, 17.0], [0.42, 8.567, 20.869], [2.173, 5.81, 22.642], [5.672, 4.442, 21.167], [1.435, 8.133, 14.052], [3.982, 0.439, 18.539], [5.745, 4.755, 19.108], [5.67, 9.69, 21.168], [9.174, 4.44, 21.17], [7.341, 6.192, 18.571], [2.09, 9.922, 19.053], [2.038, 2.957, 15.36], [0.59, 6.201, 18.598], [9.194, 4.067, 15.028], [2.169, 2.999, 22.699], [0.453, 7.539, 17.002], [3.921, 3.325, 20.882], [7.508, 7.844, 17.229], [9.259, 7.16, 18.831], [3.952, 5.785, 18.617], [0.445, 4.947, 16.942], [9.17, 0.559, 22.636], [3.922, 8.573, 20.883], [0.42, 0.593, 20.684], [9.057, 4.62, 18.949], [7.907, 2.117, 17.505], [7.42, 5.852, 20.688], [2.405, 7.065, 18.566], [1.987, 3.458, 17.271], [9.171, 3.001, 22.696], [5.669, 5.811, 22.641], [7.399, 5.009, 16.916], [7.421, 1.856, 22.265], [9.303, 8.674, 17.401], [7.42, 8.574, 20.882], [2.169, 0.557, 22.635], [3.92, 1.852, 22.267], [9.161, 2.865, 13.447], [9.33, 8.451, 15.218], [5.54, 9.727, 19.049], [0.195, 10.267, 16.701], [2.277, 8.648, 17.583], [10.017, 9.419, 10.726], [8.851, 3.301, 10.507], [10.466, 6.393, 15.083], [6.466, 7.078, 14.351], [1.584, 0.597, 14.061], [0.119, 2.485, 17.691], [3.974, 8.515, 13.514], [5.81, 5.357, 14.444], [0.149, 6.692, 12.253], [7.105, 1.881, 19.272], [1.638, 0.094, 12.136], [2.098, 4.579, 19.037]]}, "structure_after_r2SCAN": {"cell_angstrom": [10.5, 10.5, 28.0], "elements": "O O O O O O Si O O O O Si O Si O O O O O O Si Si O O O Si O O Si Si O O Si O O O Si Si O O O Si O Si O Si O O O O O Si Si Si O O Si Si O Si O Si O Si O O O Si O O O Si O Hf Hf O O Hf O Hf Hf O O Hf O O Hf O O O O O Hf Hf Hf O O O O O O Hf O Hf O O O Hf O Hf O Hf Hf Hf O O Hf O O O O O O Hf O O O O O O O O Hf O O O Hf Hf O O Hf Hf O O O Li Li Li Pr Li O O Pr O O Li Li O", "tags": "01110010100100101010101110010100001011001011010001100111001001001101110112221122112222222111111122212222122211122111112121111222112112212122211111111111111111", "positions_angstrom": [[5.513, 0.102, 5.613], [9.443, 0.543, 9.747], [9.109, 4.521, 11.744], [6.482, 7.292, 10.323], [1.048, 9.253, 6.376], [4.401, 6.578, 8.501], [4.334, 3.58, 9.748], [0.268, 1.223, 5.572], [3.713, 0.029, 12.108], [9.171, 1.807, 7.558], [7.974, 6.078, 5.444], [3.556, 1.548, 11.744], [6.774, 4.021, 6.422], [9.333, 6.546, 8.185], [8.228, 1.793, 11.632], [2.059, 8.61, 8.69], [8.068, 9.391, 11.119], [5.366, 3.629, 8.504], [9.431, 6.495, 9.815], [2.837, 3.448, 9.063], [5.203, 7.646, 9.435], [8.251, 4.642, 6.222], [4.29, 4.907, 10.679], [8.201, 6.966, 12.136], [6.259, 2.501, 15.382], [6.03, 10.327, 8.627], [4.247, 4.987, 6.459], [6.582, 0.507, 9.97], [10.263, 1.562, 8.71], [2.501, 7.97, 10.096], [8.074, 7.434, 7.631], [4.642, 2.486, 6.205], [9.298, 1.867, 5.938], [9.106, 3.44, 5.5], [0.502, 2.787, 13.068], [2.879, 0.58, 6.112], [6.552, 1.503, 16.648], [0.75, 8.162, 12.568], [4.71, 0.629, 8.086], [7.489, 8.835, 5.517], [3.185, 2.452, 13.043], [4.408, 0.924, 6.496], [2.189, 6.408, 10.059], [1.8, 2.209, 13.899], [7.22, 0.104, 7.573], [2.877, 5.515, 11.284], [5.75, 8.758, 8.39], [9.016, 5.047, 7.612], [2.831, 7.26, 6.556], [2.083, 1.633, 10.857], [1.613, 8.698, 11.245], [1.318, 0.357, 6.492], [1.547, 7.996, 7.283], [1.705, 3.084, 10.207], [3.078, 6.471, 12.513], [1.787, 4.275, 11.283], [7.268, 7.373, 6.197], [4.265, 6.544, 6.879], [6.764, 10.439, 16.343], [5.257, 3.793, 6.891], [1.049, 0.831, 8.029], [7.146, 8.075, 11.624], [5.643, 7.14, 6.237], [7.098, 10.354, 5.962], [4.597, 2.326, 10.749], [4.06, 8.292, 10.389], [0.276, 7.023, 7.565], [8.026, 0.496, 10.726], [6.106, 8.397, 12.735], [0.2, 2.894, 9.534], [8.124, 0.929, 5.3], [9.332, 6.061, 11.427], [9.363, 10.01, 18.865], [0.368, 1.868, 22.167], [0.368, 7.123, 22.165], [5.621, 3.021, 22.589], [9.097, 1.196, 14.358], [5.648, 4.339, 15.891], [9.122, 8.273, 22.59], [9.119, 9.708, 21.061], [0.519, 0.69, 18.437], [10.274, 9.445, 12.569], [2.113, 8.271, 22.591], [7.368, 7.124, 22.17], [7.368, 0.619, 20.581], [3.868, 0.619, 20.579], [2.118, 4.457, 21.068], [5.619, 8.272, 22.598], [9.119, 5.83, 22.539], [5.088, 7.971, 15.272], [3.763, 4.587, 16.824], [2.41, 1.828, 18.109], [5.621, 8.836, 16.971], [10.264, 10.17, 14.648], [9.045, 3.708, 17.068], [5.354, 7.073, 18.083], [7.372, 3.345, 20.774], [3.868, 5.87, 20.583], [0.371, 5.862, 20.586], [5.357, 1.77, 17.744], [0.37, 3.336, 20.776], [3.868, 7.121, 22.17], [5.615, 0.581, 22.535], [2.117, 9.706, 21.06], [3.784, 9.764, 16.876], [0.368, 8.586, 20.767], [2.121, 5.829, 22.54], [5.62, 4.462, 21.064], [1.43, 8.118, 14.011], [3.926, 0.463, 18.43], [5.696, 4.749, 18.991], [5.618, 9.709, 21.066], [9.122, 4.459, 21.068], [7.29, 6.189, 18.478], [2.043, 9.945, 18.938], [1.938, 2.982, 15.273], [0.559, 6.243, 18.515], [9.189, 4.138, 14.939], [2.116, 3.018, 22.597], [0.406, 7.593, 16.932], [3.869, 3.344, 20.779], [7.459, 7.824, 17.117], [9.206, 7.177, 18.737], [3.914, 5.792, 18.518], [0.398, 4.987, 16.859], [9.117, 0.578, 22.534], [3.869, 8.592, 20.781], [0.368, 0.612, 20.582], [9.005, 4.631, 18.851], [7.877, 2.126, 17.412], [7.367, 5.871, 20.586], [2.378, 7.087, 18.453], [1.941, 3.485, 17.189], [9.119, 3.02, 22.594], [5.616, 5.83, 22.538], [7.355, 5.001, 16.821], [7.369, 1.875, 22.163], [9.229, 8.695, 17.335], [7.368, 8.593, 20.779], [2.117, 0.576, 22.532], [3.867, 1.871, 22.164], [9.11, 2.895, 13.414], [9.268, 8.47, 15.121], [5.486, 9.75, 18.932], [0.126, 10.303, 16.619], [2.233, 8.679, 17.476], [9.993, 9.398, 10.688], [8.817, 3.274, 10.496], [10.41, 6.415, 15.038], [6.394, 7.033, 14.322], [1.519, 0.6, 13.99], [0.079, 2.515, 17.618], [3.924, 8.522, 13.511], [5.824, 5.283, 14.35], [0.145, 6.676, 12.231], [7.056, 1.906, 19.178], [1.59, 0.087, 12.095], [2.051, 4.608, 18.936]]}, "notes_on_the_results": {"known_limit": "Where our DFT code holds a lanthanide's 4f shell in the core, it uses pslibrary's PAW files with an added f projector. That projector was set by agreement with VASP, so a repeat in VASP isn't wholly independent. "}, "run_times": ["melt and quench of 2 cells with the learned potential PET-MAD, 64 runs (158 atoms): 2,025 to 6,160 s each on 4 vCPUs (AMD EPYC, Intel Xeon).", "r²SCAN relaxation in our DFT code, 128 runs (158 atoms): 114 to 981 s each on 16 vCPUs (AMD EPYC, Intel Xeon).", "HSE06 single point in our DFT code, 4 runs (158 atoms): 711 to 928 s each on 16 vCPUs (Intel Xeon)."]}